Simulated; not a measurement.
{"formula": "K3CrF6", "space_group": "Fm-3m", "property": "infrared spectrum", "method": {"name": "r²SCAN+U (U = 1 eV on Cr), from the harmonic vibrations at Γ and the Born charges, with those charges from Berry phases, and with the electronic permittivity in HSE06", "program": "dft", "known_error": "In our tests of r²SCAN on 200 measured infrared and Raman lines of 41 crystals, half of the frequencies were within 1.6% and nine in ten within 7%, soft ones worst, but no intensity was compared with a measurement; none of those tests was on a magnet."}, "notes": ["In our tests HSE06's electronic permittivity was 5% below the measured one in MnO, and 7 to 25% below PBEsol+U's in four oxides.", "By symmetry, the optical modes are A1g + Eg + 2T2g, seen in Raman spectra alone; 4T1u, seen in infrared spectra alone; and T1g + T2u, seen in neither.", "Only a few kinds of bond are examined in naming a mode's motion, so it may also stretch others.", "The lines are at their harmonic, transverse frequencies, and a negative one is imaginary. Stability away from Γ wasn't calculated. Intensities are areas, averaged over directions and for a mole of the formula as it's written. A relative one has the largest as 100, and is null where symmetry forbids the line. Only the main shares of the kinetic energy are given.", "The remaining notes are on the crystal's structure and ground state.", "In our tests on five chlorides and bromides, the gap in r²SCAN with a U was up to 1.5 eV too narrow. We have tested no fluoride, whose gap may be several eV too narrow.", "r²SCAN+U can choose the wrong magnetic order, or give one to a crystal that really has none."], "caution": "Some of these results are doubtful; see the notes after them.", "values": {"infrared_active_lines": 4, "strongest_line_cm-1": null, "as_calculated_for_the_unstable_structure": {"strongest_line_cm-1": 546, "its_intensity_km_per_mol": 1463, "total_intensity_km_per_mol": 2043, "highest_polar_longitudinal_frequency_cm-1": 615, "lines": [{"frequency_cm-1": -93, "symmetry": "T1g", "relative_intensity": null, "raman_active": false, "kinetic_energy": "F 100%", "motion": "turns CrF₆ groups"}, {"frequency_cm-1": 38, "symmetry": "T1u", "relative_intensity": 27, "raman_active": false, "kinetic_energy": "K 71%, F 24%"}, {"frequency_cm-1": 57, "symmetry": "T2g", "relative_intensity": null, "raman_active": true, "kinetic_energy": "K 96%"}, {"frequency_cm-1": 159, "symmetry": "T2u", "relative_intensity": null, "raman_active": false, "kinetic_energy": "F 100%", "motion": "bends CrF₆ groups"}, {"frequency_cm-1": 190, "symmetry": "T1u", "relative_intensity": 12, "raman_active": false, "kinetic_energy": "K 72%, F 28%"}, {"frequency_cm-1": 237, "symmetry": "T2g", "relative_intensity": null, "raman_active": true, "kinetic_energy": "F 96%", "motion": "bends CrF₆ groups"}, {"frequency_cm-1": 310, "symmetry": "T1u", "relative_intensity": 0, "raman_active": false, "kinetic_energy": "F 50%, Cr 35%", "motion": "bends CrF₆ groups"}, {"frequency_cm-1": 475, "symmetry": "Eg", "relative_intensity": null, "raman_active": true, "kinetic_energy": "F 100%", "motion": "stretches Cr–F antisymmetrically"}, {"frequency_cm-1": 546, "symmetry": "T1u", "relative_intensity": 100, "raman_active": false, "kinetic_energy": "F 58%, Cr 41%", "motion": "stretches Cr–F antisymmetrically"}, {"frequency_cm-1": 568, "symmetry": "A1g", "relative_intensity": null, "raman_active": true, "kinetic_energy": "F 100%", "motion": "stretches Cr–F symmetrically"}]}}, "structure": {"cell": {"a": 8.725}, "sites": [["K", "4a", 0, 0, 0], ["K", "8c", 0.25, 0.25, 0.25], ["Cr", "4b", 0.5, 0.5, 0.5], ["F", "24e", 0.2815, 0, 0]], "relaxed_in": "r²SCAN+U (U = 1 eV on Cr)", "starting_structure": "a calculated one from the Materials Cloud three-dimensional crystals database, as copied in the data set Massive Atomic Diversity"}, "ground_state": {"method": "r²SCAN+U", "program": "dft", "energy_above_hull_meV_per_atom": 28, "magnetic_order": "ferromagnetic", "kind_of_order_is_decided_in_this_method": false}, "notes_on_the_results": {"notes": ["No line or strength counts as a value, since the structure is unstable.", "The Born charges, as means over directions and each element's atoms, are 1.20 for K, 2.85 for Cr and −1.08 for F. A line's dipole needn't follow from the mean Born charges, since their principal values run from −1.72 to −0.75 for F. A flat surface's strongest phonon polariton, at which the permittivity is −1, lies at 592 cm⁻¹.", "An imaginary frequency means that in r²SCAN+U the crystal would distort along that vibration. Moving the atoms along the vibration at 93i cm⁻¹ would lower the space group to I4/m, R-3 or C2/m, or further, depending on how its components are combined.", "The polar mode at 38 cm⁻¹ is so soft that a small error in the forces would move it far.", "The remaining notes are on the crystal's structure and ground state.", "The crystal lies 28 meV per atom above another structure of this formula, one built by analogy with a form of Na₃CrF₆, in space group P2_1/c.", "The magnetic order is undecided, since the lowest states are too close to rank with confidence."]}, "run_times": {"this_property": ["r²SCAN+U finite-difference Γ-point phonons with their ground state (10 atoms, 4×4×4 k-mesh, spin-polarised): 25 s on 16 vCPUs (AMD EPYC).", "r²SCAN+U single point with Berry-phase polarisation, 7 runs (10 atoms, 4×4×4 k-mesh, spin-polarised): 8 to 16 s each on 4 vCPUs (AMD EPYC), summing to 81 s.", "HSE06 single point (10 atoms, 16 k-points, spin-polarised): 9 s on 16 vCPUs (AMD EPYC).", "HSE06 DFPT permittivity and Born charges with their ground state (10 atoms, 16 k-points, further k-points of its own for the field's response, spin-polarised): 89 s on 16 vCPUs (AMD EPYC).", "Together these used 38 vCPU-minutes."]}}